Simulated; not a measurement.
{"series": "Wet etching by water, with 3 further water molecules: M(OH)F(H₂O)–NHM(OH)₂(H₂O)", "what_changes": "the element M", "about": "These values are gathered from the members' own records, and the series may have further members that aren't given here. A pair of members is compared in the methods that have both. The methods disagree on it if two put it in opposite orders, each by more than any stated margin, and it's otherwise too close to tell if one is within that margin. Signs are counted likewise. A percentage is null where the mean size is within the margin. Agreement between methods doesn't show that they're right.", "quantities": [{"quantity": "the free-energy barrier at 25 °C, in kJ/mol, as the largest rise from the separate reactants, their complex or an intermediate", "methods_and_checks": ["Each cluster is a free molecule, whose name gives the bond that breaks after a dash, or as atoms 1 and 2 of its SMILES, and one step's rate isn't a film's etch rate. The functionals' values are def2-TZVPD single points by PySCF 2.15.1, in SMD water unless another continuum is named, on B3LYP-D4's structures, which a learned potential proposed, and with B3LYP-D4's vibrations. Any CCSD(T) is Psi4 1.11's DLPNO, with MP2's correction to the basis limit and ωB97M-V's solvation. The separate reactants are the cluster alone, and the etchant with its waters, each at 1 mol/L but for water, which is pure. Every method's barrier is along the path whose top is the lowest found by ωB97M-V, though it may start from a minimum beside that path, and every method's highest free energy is on that same path, which needn't be the lowest by the other methods. These calculations missed their check against measurements. ωB97M-V's barriers are 13 kJ/mol (17%) off on average for molecules in water, and order 49 of 53 clearly different pairs rightly, but its differences are about as far off as the measured ones are large. Against films' etch rates it's 27 kJ/mol (30%) off for Si, Ge and their compounds, and 44 (54%) too low for metals' oxides. It orders only 24 of 35 clear pairs of films rightly, and wrongly makes nitride faster than silica in dilute HF, and Ge slower than Si in H₂O₂.", "A metal starts with at most four neighbours here, fewer than it has in many solids, and so may react far more easily than its film. Its levels include its uptake of water, which is taken to be fast, so they aren't like for like with a nonmetal's. It can take up only the case's own few waters, which it shares with any second metal, so it may still have too few."], "members": [{"member": "Al(OH)F(H₂O)–NHAl(OH)₂(H₂O)", "note": "Hydrolysis. The cluster's form has NH₂(Al)(Al) and OH(Al) in place of the named form's NH(Al)(Al) and OH₂(Al), since none was found that is clearly lower by ωB97M-V.", "ωB97M-V": 53.4, "PBE0-D3(BJ)": 48.3, "r²SCAN-D4": 48.9, "LC-ωPBE-D3(BJ)": 55.7, "ωB97M-V in C-PCM": 50.0}, {"member": "Ga(OH)F(H₂O)–NHGa(OH)₂(H₂O)", "note": "Hydrolysis. The cluster's form has NH₂(Ga)(Ga) and OH(Ga) in place of the named form's NH(Ga)(Ga) and OH₂(Ga), since none was found that is clearly lower by ωB97M-V.", "ωB97M-V": 53.5, "PBE0-D3(BJ)": 59.1, "r²SCAN-D4": 54.0, "LC-ωPBE-D3(BJ)": 60.8, "ωB97M-V in C-PCM": 44.3}, {"member": "In(OH)F(H₂O)–NHIn(OH)₂(H₂O)", "note": "Hydrolysis. The cluster's form has NH₂(In)(In) and OH(In) in place of the named form's NH(In)(In) and OH₂(In), since none was found that is clearly lower by ωB97M-V.", "ωB97M-V": 63.7, "PBE0-D3(BJ)": 57.2, "r²SCAN-D4": 58.3, "LC-ωPBE-D3(BJ)": 63.9, "ωB97M-V in C-PCM": 66.1}, {"member": "Sc(OH)F(H₂O)–NHSc(OH)₂(H₂O)", "note": "Hydrolysis. The cluster's form has NH₂(Sc)(Sc) and OH(Sc) in place of the named form's NH(Sc)(Sc) and OH₂(Sc), since none was found that is clearly lower by ωB97M-V.", "ωB97M-V": 61.5, "PBE0-D3(BJ)": 47.1, "r²SCAN-D4": 41.3, "LC-ωPBE-D3(BJ)": 56.4, "ωB97M-V in C-PCM": 67.6}], "agreement": {"margin": 4.0, "all methods": {"on_each_member's_sign": {"agree": 4, "disagree": 0}, "on_each_pair's_order": {"agree": 1, "disagree": 3, "too_close_to_tell": 2}}, "PBE0-D3(BJ) against ωB97M-V": {"on_each_member's_sign": {"agree": 4, "disagree": 0}, "on_each_pair's_order": {"agree": 1, "disagree": 1, "too_close_to_tell": 4}, "mean_difference": -5.1, "mean_absolute_difference_as_percent_of_the_mean_size": 13.6, "mean_absolute_difference_in_changes_between_members_as_percent_of_their_mean_size": 157.8}, "r²SCAN-D4 against ωB97M-V": {"on_each_member's_sign": {"agree": 4, "disagree": 0}, "on_each_pair's_order": {"agree": 2, "disagree": 2, "too_close_to_tell": 2}, "mean_difference": -7.4, "mean_absolute_difference_as_percent_of_the_mean_size": 13.2, "mean_absolute_difference_in_changes_between_members_as_percent_of_their_mean_size": 162.0}, "LC-ωPBE-D3(BJ) against ωB97M-V": {"on_each_member's_sign": {"agree": 4, "disagree": 0}, "on_each_pair's_order": {"agree": 1, "disagree": 1, "too_close_to_tell": 4}, "mean_difference": 1.17, "mean_absolute_difference_as_percent_of_the_mean_size": 6.4, "mean_absolute_difference_in_changes_between_members_as_percent_of_their_mean_size": 101.0}, "ωB97M-V in C-PCM against ωB97M-V": {"on_each_member's_sign": {"agree": 4, "disagree": 0}, "on_each_pair's_order": {"agree": 4, "disagree": 0, "too_close_to_tell": 2}, "mean_difference": -1.03, "mean_absolute_difference_as_percent_of_the_mean_size": 9.1, "mean_absolute_difference_in_changes_between_members_as_percent_of_their_mean_size": 132.9}}}, {"quantity": "the path's highest free energy above the separate reactants at 25 °C, in kJ/mol", "methods_and_checks": ["Each cluster is a free molecule, whose name gives the bond that breaks after a dash, or as atoms 1 and 2 of its SMILES, and one step's rate isn't a film's etch rate. The functionals' values are def2-TZVPD single points by PySCF 2.15.1, in SMD water unless another continuum is named, on B3LYP-D4's structures, which a learned potential proposed, and with B3LYP-D4's vibrations. Any CCSD(T) is Psi4 1.11's DLPNO, with MP2's correction to the basis limit and ωB97M-V's solvation. The separate reactants are the cluster alone, and the etchant with its waters, each at 1 mol/L but for water, which is pure. Every method's barrier is along the path whose top is the lowest found by ωB97M-V, though it may start from a minimum beside that path, and every method's highest free energy is on that same path, which needn't be the lowest by the other methods. These calculations missed their check against measurements. ωB97M-V's barriers are 13 kJ/mol (17%) off on average for molecules in water, and order 49 of 53 clearly different pairs rightly, but its differences are about as far off as the measured ones are large. Against films' etch rates it's 27 kJ/mol (30%) off for Si, Ge and their compounds, and 44 (54%) too low for metals' oxides. It orders only 24 of 35 clear pairs of films rightly, and wrongly makes nitride faster than silica in dilute HF, and Ge slower than Si in H₂O₂.", "A metal starts with at most four neighbours here, fewer than it has in many solids, and so may react far more easily than its film. Its levels include its uptake of water, which is taken to be fast, so they aren't like for like with a nonmetal's. It can take up only the case's own few waters, which it shares with any second metal, so it may still have too few."], "members": [{"member": "Al(OH)F(H₂O)–NHAl(OH)₂(H₂O)", "ωB97M-V": 38.6, "PBE0-D3(BJ)": 34.3, "r²SCAN-D4": 27.7, "LC-ωPBE-D3(BJ)": 42.4, "ωB97M-V in C-PCM": 27.9}, {"member": "Ga(OH)F(H₂O)–NHGa(OH)₂(H₂O)", "ωB97M-V": 50.9, "PBE0-D3(BJ)": 46.6, "r²SCAN-D4": 39.2, "LC-ωPBE-D3(BJ)": 56.1, "ωB97M-V in C-PCM": 37.5}, {"member": "In(OH)F(H₂O)–NHIn(OH)₂(H₂O)", "ωB97M-V": 21.2, "PBE0-D3(BJ)": 28.3, "r²SCAN-D4": 2.4, "LC-ωPBE-D3(BJ)": 30.3, "ωB97M-V in C-PCM": -2.3}, {"member": "Sc(OH)F(H₂O)–NHSc(OH)₂(H₂O)", "ωB97M-V": -20.1, "PBE0-D3(BJ)": -5.4, "r²SCAN-D4": -32.1, "LC-ωPBE-D3(BJ)": -11.4, "ωB97M-V in C-PCM": -33.7}], "agreement": {"margin": 4.0, "all methods": {"on_each_member's_sign": {"agree": 3, "disagree": 0, "too_close_to_tell": 1}, "on_each_pair's_order": {"agree": 6, "disagree": 0}}, "PBE0-D3(BJ) against ωB97M-V": {"on_each_member's_sign": {"agree": 4, "disagree": 0}, "on_each_pair's_order": {"agree": 6, "disagree": 0}, "mean_difference": 3.3, "mean_absolute_difference_as_percent_of_the_mean_size": 23.2, "mean_absolute_difference_in_changes_between_members_as_percent_of_their_mean_size": 29.7}, "r²SCAN-D4 against ωB97M-V": {"on_each_member's_sign": {"agree": 3, "disagree": 0, "too_close_to_tell": 1}, "on_each_pair's_order": {"agree": 6, "disagree": 0}, "mean_difference": -13.3, "mean_absolute_difference_as_percent_of_the_mean_size": 40.8, "mean_absolute_difference_in_changes_between_members_as_percent_of_their_mean_size": 10.4}, "LC-ωPBE-D3(BJ) against ωB97M-V": {"on_each_member's_sign": {"agree": 4, "disagree": 0}, "on_each_pair's_order": {"agree": 6, "disagree": 0}, "mean_difference": 6.7, "mean_absolute_difference_as_percent_of_the_mean_size": 20.5, "mean_absolute_difference_in_changes_between_members_as_percent_of_their_mean_size": 8.4}, "ωB97M-V in C-PCM against ωB97M-V": {"on_each_member's_sign": {"agree": 3, "disagree": 0, "too_close_to_tell": 1}, "on_each_pair's_order": {"agree": 6, "disagree": 0}, "mean_difference": -15.3, "mean_absolute_difference_as_percent_of_the_mean_size": 46.8, "mean_absolute_difference_in_changes_between_members_as_percent_of_their_mean_size": 16.8}}}, {"quantity": "the free energy of the whole reaction with the neutral reagent, between separate molecules with no explicit water at 25 °C, in kJ/mol", "methods_and_checks": ["Each cluster is a free molecule, whose name gives the bond that breaks after a dash, or as atoms 1 and 2 of its SMILES, and one step's rate isn't a film's etch rate. The functionals' values are def2-TZVPD single points by PySCF 2.15.1, in SMD water unless another continuum is named, on B3LYP-D4's structures, which a learned potential proposed, and with B3LYP-D4's vibrations. Any CCSD(T) is Psi4 1.11's DLPNO, with MP2's correction to the basis limit and ωB97M-V's solvation. The separate reactants are the cluster alone, and the etchant with its waters, each at 1 mol/L but for water, which is pure.", "Against eight measured equilibria, ωB97M-V's net reactions are 28 kJ/mol (109%) too favourable for the four in which HF replaces a borate's OH, and 6 (47%) off on average for the rest."], "members": [{"member": "Al(OH)F(H₂O)–NHAl(OH)₂(H₂O)", "note": "The form of [OH][Al]([OH])(<-[OH2])[NH][Al]([OH])(<-[OH2])[F] that is used has NH₂(Al)(Al) and OH(Al) in place of the named form's NH(Al)(Al) and OH₂(Al), since none was found that is clearly lower by ωB97M-V. The form of [NH2][Al]([OH])([OH])<-[OH2] that is used has NH₃(Al) and OH(Al) in place of the named form's NH₂(Al) and OH₂(Al), since none was found that is clearly lower by ωB97M-V.", "ωB97M-V": -32.5, "PBE0-D3(BJ)": -24.3, "r²SCAN-D4": -28.7, "LC-ωPBE-D3(BJ)": -27.3, "CCSD(T)": -35.3, "ωB97M-V in C-PCM": -25.4}, {"member": "Ga(OH)F(H₂O)–NHGa(OH)₂(H₂O)", "note": "The form of [OH][Ga]([OH])(<-[OH2])[NH][Ga]([OH])(<-[OH2])[F] that is used has NH₂(Ga)(Ga) and OH(Ga) in place of the named form's NH(Ga)(Ga) and OH₂(Ga), since none was found that is clearly lower by ωB97M-V. The form of [NH2][Ga]([OH])([OH])<-[OH2] that is used has NH₃(Ga) and OH(Ga) in place of the named form's NH₂(Ga) and OH₂(Ga), since none was found that is clearly lower by ωB97M-V.", "ωB97M-V": -4.9, "PBE0-D3(BJ)": 1.9, "r²SCAN-D4": -1.8, "LC-ωPBE-D3(BJ)": -1.0, "CCSD(T)": -6.9, "ωB97M-V in C-PCM": 0.2}, {"member": "In(OH)F(H₂O)–NHIn(OH)₂(H₂O)", "note": "The form of [OH][In]([OH])(<-[OH2])[NH][In]([OH])(<-[OH2])[F] that is used has NH₂(In)(In) and OH(In) in place of the named form's NH(In)(In) and OH₂(In), since none was found that is clearly lower by ωB97M-V. The form of [NH2][In]([OH])([OH])<-[OH2] that is used has NH₃(In) and OH(In) in place of the named form's NH₂(In) and OH₂(In), since none was found that is clearly lower by ωB97M-V.", "ωB97M-V": 5.7, "PBE0-D3(BJ)": 12.4, "r²SCAN-D4": 6.8, "LC-ωPBE-D3(BJ)": 9.4, "CCSD(T)": 5.0, "ωB97M-V in C-PCM": 8.1}, {"member": "Sc(OH)F(H₂O)–NHSc(OH)₂(H₂O)", "note": "The form of [OH][Sc]([OH])(<-[OH2])[NH][Sc]([OH])(<-[OH2])[F] that is used has NH₂(Sc)(Sc) and OH(Sc) in place of the named form's NH(Sc)(Sc) and OH₂(Sc), since none was found that is clearly lower by ωB97M-V. The form of [NH2][Sc]([OH])([OH])<-[OH2] that is used has NH₃(Sc) and OH(Sc) in place of the named form's NH₂(Sc) and OH₂(Sc), since none was found that is clearly lower by ωB97M-V.", "ωB97M-V": -49.1, "PBE0-D3(BJ)": -41.5, "r²SCAN-D4": -46.7, "LC-ωPBE-D3(BJ)": -46.0, "CCSD(T)": -46.9, "ωB97M-V in C-PCM": -46.1}], "agreement": {"margin": 4.0, "all methods": {"on_each_member's_sign": {"agree": 3, "disagree": 0, "too_close_to_tell": 1}, "on_each_pair's_order": {"agree": 6, "disagree": 0}}, "PBE0-D3(BJ) against ωB97M-V": {"on_each_member's_sign": {"agree": 3, "disagree": 0, "too_close_to_tell": 1}, "on_each_pair's_order": {"agree": 6, "disagree": 0}, "mean_difference": 7.33, "mean_absolute_difference_as_percent_of_the_mean_size": 31.8, "mean_absolute_difference_in_changes_between_members_as_percent_of_their_mean_size": 2.8}, "r²SCAN-D4 against ωB97M-V": {"on_each_member's_sign": {"agree": 3, "disagree": 0, "too_close_to_tell": 1}, "on_each_pair's_order": {"agree": 6, "disagree": 0}, "mean_difference": 2.6, "mean_absolute_difference_as_percent_of_the_mean_size": 11.3, "mean_absolute_difference_in_changes_between_members_as_percent_of_their_mean_size": 4.6}, "LC-ωPBE-D3(BJ) against ωB97M-V": {"on_each_member's_sign": {"agree": 3, "disagree": 0, "too_close_to_tell": 1}, "on_each_pair's_order": {"agree": 6, "disagree": 0}, "mean_difference": 3.98, "mean_absolute_difference_as_percent_of_the_mean_size": 17.2, "mean_absolute_difference_in_changes_between_members_as_percent_of_their_mean_size": 3.4}, "CCSD(T) against ωB97M-V": {"on_each_member's_sign": {"agree": 4, "disagree": 0}, "on_each_pair's_order": {"agree": 6, "disagree": 0}, "mean_difference": -0.825, "mean_absolute_difference_as_percent_of_the_mean_size": 8.4, "mean_absolute_difference_in_changes_between_members_as_percent_of_their_mean_size": 8.5}, "ωB97M-V in C-PCM against ωB97M-V": {"on_each_member's_sign": {"agree": 3, "disagree": 0, "too_close_to_tell": 1}, "on_each_pair's_order": {"agree": 6, "disagree": 0}, "mean_difference": 4.4, "mean_absolute_difference_as_percent_of_the_mean_size": 19.1, "mean_absolute_difference_in_changes_between_members_as_percent_of_their_mean_size": 8.4}}}]}